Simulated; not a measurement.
{"formula": "Rb2NaCrF6", "space_group": "Fm-3m", "property": "infrared spectrum", "method": {"name": "r²SCAN+U (U = 1 eV on Cr), from the harmonic vibrations at Γ and the Born charges, with those charges from Berry phases, and with the electronic permittivity in HSE06", "program": "dft", "known_error": "In our tests of r²SCAN on 200 measured infrared and Raman lines of 41 crystals, half of the frequencies were within 1.6% and nine in ten within 7%, soft ones worst, but no intensity was compared with a measurement; none of those tests was on a magnet."}, "notes": ["In our tests HSE06's electronic permittivity was 5% below the measured one in MnO, and 7 to 25% below PBEsol+U's in four oxides.", "By symmetry, the optical modes are A1g + Eg + 2T2g, seen in Raman spectra alone; 4T1u, seen in infrared spectra alone; and T1g + T2u, seen in neither.", "Only a few kinds of bond are examined in naming a mode's motion, so it may also stretch others.", "The lines are at their harmonic, transverse frequencies. Stability away from Γ wasn't calculated. Intensities are areas, averaged over directions and for a mole of the formula as it's written. A relative one has the largest as 100, and is null where symmetry forbids the line. Only the main shares of the kinetic energy are given.", "The remaining notes are on the crystal's structure and ground state.", "In our tests on five chlorides and bromides, the gap in r²SCAN with a U was up to 1.5 eV too narrow. We have tested no fluoride, whose gap may be several eV too narrow.", "r²SCAN+U can choose the wrong magnetic order, or give one to a crystal that really has none."], "caution": "The crystal's structure or ground state is in some doubt; see the notes after the results.", "structure": {"cell": {"a": 8.398}, "sites": [["Rb", "8c", 0.25, 0.25, 0.25], ["Na", "4a", 0, 0, 0], ["Cr", "4b", 0.5, 0.5, 0.5], ["F", "24e", 0.2712, 0, 0]], "relaxed_in": "r²SCAN+U (U = 1 eV on Cr)", "starting_structure": "a measured one from the Crystallography Open Database"}, "values": {"infrared_active_lines": 4, "strongest_line_cm-1": 514, "its_intensity_km_per_mol": 1251, "total_intensity_km_per_mol": 1927, "highest_polar_longitudinal_frequency_cm-1": 583, "lines": [{"frequency_cm-1": 94, "symmetry": "T2g", "relative_intensity": null, "raman_active": true, "kinetic_energy": "Rb 100%"}, {"frequency_cm-1": 98, "symmetry": "T1g", "relative_intensity": null, "raman_active": false, "kinetic_energy": "F 100%", "motion": "turns CrF₆ groups"}, {"frequency_cm-1": 114, "symmetry": "T1u", "relative_intensity": 17, "raman_active": false, "kinetic_energy": "Rb 52%, F 29%"}, {"frequency_cm-1": 203, "symmetry": "T2u", "relative_intensity": null, "raman_active": false, "kinetic_energy": "F 100%", "motion": "bends CrF₆ groups"}, {"frequency_cm-1": 216, "symmetry": "T1u", "relative_intensity": 33, "raman_active": false, "kinetic_energy": "Na 82%, F 17%"}, {"frequency_cm-1": 257, "symmetry": "T2g", "relative_intensity": null, "raman_active": true, "kinetic_energy": "F 100%", "motion": "bends CrF₆ groups"}, {"frequency_cm-1": 300, "symmetry": "T1u", "relative_intensity": 4, "raman_active": false, "kinetic_energy": "F 67%, Cr 26%", "motion": "bends CrF₆ groups"}, {"frequency_cm-1": 430, "symmetry": "Eg", "relative_intensity": null, "raman_active": true, "kinetic_energy": "F 100%", "motion": "stretches Cr–F antisymmetrically"}, {"frequency_cm-1": 514, "symmetry": "T1u", "relative_intensity": 100, "raman_active": false, "kinetic_energy": "F 54%, Cr 46%", "motion": "stretches Cr–F antisymmetrically"}, {"frequency_cm-1": 536, "symmetry": "A1g", "relative_intensity": null, "raman_active": true, "kinetic_energy": "F 100%", "motion": "stretches Cr–F symmetrically"}]}, "ground_state": {"method": "r²SCAN+U", "program": "dft", "energy_above_hull_meV_per_atom": 0, "magnetic_order": "ferromagnetic", "kind_of_order_is_decided_in_this_method": false}, "notes_on_the_results": {"notes": ["The Born charges, as means over directions and each element's atoms, are 1.23 for Rb, 1.20 for Na, 2.82 for Cr and −1.08 for F. A line's dipole needn't follow from the mean Born charges, since their principal values run from −1.57 to −0.84 for F. A flat surface's strongest phonon polariton, at which the permittivity is −1, lies at 561 cm⁻¹.", "The remaining notes are on the crystal's structure and ground state.", "The magnetic order is undecided, since the lowest states are too close to rank with confidence.", "The gap depends on the order: in r²SCAN+U and on the same k-points, another state, with opposed spins and no net moment, has a gap that is 0.07 eV wider."]}, "run_times": {"this_property": ["r²SCAN+U finite-difference Γ-point phonons with their ground state (10 atoms, 4×4×4 k-mesh, spin-polarised): 25 s on 16 vCPUs (AMD EPYC).", "r²SCAN+U single point with Berry-phase polarisation, 7 runs (10 atoms, 4×4×4 k-mesh, spin-polarised): 8 to 16 s each on 4 vCPUs (AMD EPYC), summing to 90 s.", "HSE06 single point (10 atoms, 16 k-points, spin-polarised): 9 s on 16 vCPUs (AMD EPYC).", "HSE06 DFPT permittivity and Born charges with their ground state (10 atoms, 16 k-points, further k-points of its own for the field's response, spin-polarised): 69 s on 16 vCPUs (AMD EPYC).", "Together these used 33 vCPU-minutes."]}}